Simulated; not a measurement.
{"formula": "RbBe2P3O10", "space_group": "C2/c", "property": "point defect", "of": {"defect": "interstitial H"}, "method": {"name": "DD-RSH-CAM supercell at one k-point, with the atoms held where r²SCAN left them after a search in PBEsol, and corrected for its size", "program": "VASP 6.6.1, with our DFT code for the band gap and the permittivities, and pydefect 0.10.1 for the correction", "known_error": "Hydrogen's levels were 0.13 eV from measured ones on average in eight semiconductors, though in wide gaps it came out deep where a shallow state is also seen."}, "notes": ["Charges from +1 to −1 were calculated, in a supercell of 128 atoms whose images lie 12.2 Å apart. There, at one mean-value k-point, away from Γ, VASP relaxed eleven defect structures with PBEsol, and then, with r²SCAN, the best at each charge that the defect held. A relaxation stops, often at its first step in the second functional, once it is predicted to gain under 4 meV more in the first or 8 meV in the second, and that gain is counted. One that runs out of steps may have up to 50 meV left. The size correction (after Kumagai and Oba) uses a static permittivity of 4.7 to 6.1 by axis.", "Only its likeliest places were calculated, so a lower one may have been missed. Only the nearest neighbours are listed, so longer bonds may be left out.", "In our tests on nine oxides of Zn, Cd or main-group metals, DD-RSH-CAM's gap was always wider than the measured one, by 0.7 eV on average. So this gap may be too wide, and levels may lie nearer one edge or both than is given.", "The remaining notes are on the crystal's structure and ground state.", "The gap in r²SCAN is typically 20 to 30% too narrow, by our tests."], "caution": "Some of these results are doubtful; see the notes after them.", "structure": {"cell": {"a": 12.213, "b": 8.715, "c": 8.956, "beta": 117.4}, "sites": [["Rb", "4e", 0, 0.2001, 0.25], ["Be", "8f", 0.2438, 0.0438, 0.0623], ["P", "4e", 0, 0.6188, 0.25], ["P", "8f", 0.1828, 0.1849, 0.7467], ["O", "8f", 0.0486, 0.2709, 0.6523], ["O", "8f", 0.106, 0.4727, 0.8763], ["O", "8f", 0.1707, 0.0675, 0.8625], ["O", "8f", 0.1955, 0.115, 0.6018], ["O", "8f", 0.2246, 0.1893, 0.1629]], "relaxed_in": "r²SCAN", "starting_structure": "a measured one from the Crystallography Open Database"}, "values": {"host_band_gap_eV": 10.8, "stable_charges": [1, -1], "transition_levels": [{"charges": "+1/-1", "above_valence_band_eV": 6.39, "below_conduction_band_eV": 4.42}]}, "ground_state": {"method": "r²SCAN", "program": "our DFT code", "energy_above_hull_meV_per_atom": 0, "magnetic_order": "none"}, "notes_on_the_results": {"notes": ["VASP then ran DD-RSH-CAM on three of the defect's structures and on the perfect cell, with the atoms held. Those are the states that were stable in r²SCAN or might become so, and the hybrid hasn't tested any other charge. The valence-band top is the perfect cell's highest level, moved by r²SCAN's step from its k-point to the true top, and the gap of 10.8 eV is DD-RSH-CAM's by our DFT code. DD-RSH-CAM's share of exact exchange falls from 100% at short range to 44% at long range, which is the inverse of the crystal's electronic permittivity, and is half way between at 0.3 Å.", "As the Fermi level rises through the gap, the defect's charge goes from +1 to −1. (+1/−1) lies 6.39 eV above the valence-band top and 4.42 eV below the conduction-band bottom. It takes more than one electron at once (negative U), and there the charge 0 lies 2.33 eV higher.", "Counting from the valence-band top, the study from r²SCAN's energies, in HSE06's gap of 7.6 eV, has (+1/−1) at 4.08 eV. That puts (+1/−1) 3.52 eV below HSE06's conduction-band bottom.", "At a charge of +1, it has 1 O at 1.11 Å. At a charge of −1, it has 1 P at 1.40 Å, and one P atom has moved 1.0 Å towards it.", "At a charge of −1, DD-RSH-CAM leaves a force of 1.2 eV/Å, net of any in the perfect cell, on an atom, so that state might gain up to some tenths of an eV by relaxing."]}, "run_times": {"this_property": ["Our DFT code, r²SCAN DFPT permittivity and Born charges with their ground state (32 atoms, 3×3×3 k-mesh, further k-points of its own for the field's response): 19 s on 16 vCPUs (AMD EPYC).", "Our DFT code, RPA@r²SCAN dielectric matrix at one q-point with its ground state (32 atoms, 1 k-point, 1,765 empty bands, 150 eV screening cutoff): 73 s on 16 vCPUs (Intel Xeon).", "Our DFT code, DD-RSH-CAM single point (32 atoms, 16 k-points): 2.8 min on 16 vCPUs (Intel Xeon).", "Our DFT code, DD-RSH-CAM's screened stand-in single point with band energies (32 atoms, 16 k-points, bands at 1 k-point): 67 s on 16 vCPUs (AMD EPYC).", "Our DFT code, r²SCAN single point (32 atoms, 3×3×3 k-mesh): 12 s on 4 vCPUs (AMD EPYC).", "Our DFT code, HSE06 single point with band energies (32 atoms, 16 k-points, bands at 1 k-point): 68 s on 16 vCPUs (AMD EPYC).", "Our DFT code, r²SCAN single point with band energies (32 atoms, 48 k-points, bands at 4 k-points): 10 s on 16 vCPUs (AMD EPYC).", "Our DFT code, r²SCAN DFPT Γ-point phonons, permittivity and Born charges with their ground state (32 atoms, 3×3×3 k-mesh, further k-points of its own for the field's response): 52 s on 16 vCPUs (AMD EPYC).", "pydefect, finite-size charge corrections, 13 runs: 2 to 6 s each on 4 vCPUs, summing to 35 s.", "Its runs, timed or not, include those on the perfect crystal, and the semilocal search for the defect's structures."]}}